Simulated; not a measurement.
{"title": "Electromigration barriers: the Ni adatom on NiSi(010)", "crystal": {"formula": "NiSi", "structure": "MnP type", "space group": "Pnma (62)", "r²SCAN conventional cell's edges in Å, and its angles": [5.111, 3.344, 5.57, 90.0, 90.0, 90.0]}, "face": "An ideal cut, bare and relaxed, with no search for a reconstruction or segregation. It has Ni and Si outermost.", "method": "Plane-wave PAW DFT, in a periodic slab of 96 atoms, 8.3 Å thick, with its lowest layers held, about 15 Å of vacuum and a dipole correction, at the perfect crystal's lattice at 0 K, with no spin–orbit coupling or zero-point energy. The learned potential PET-MAD proposed the starting structures, and gives none of the values. Structures and vibrations are r²SCAN's, without spin, with 0.25 eV of Gaussian smearing and k-points about 0.19 Å⁻¹ apart. Energies are single points on an interpolated mesh that is twice as fine, extrapolated from 0.15 eV of smearing to none, each with a search for lower electronic and magnetic states at 0.28 Å⁻¹. PBEsol and RPBE take those structures, scaled to their own volumes of the crystal. The smooth cutoff's middle is 480 eV in r²SCAN and 360 eV in the others. The vibrations of form 2, form 3 and the saddle of hop 4 were run separately, in 36 minutes on an H100, and aren't among its listed runs.", "lab_check": "This method missed its lab check. The main method differed from 11 measured barriers of a metal's own adatom, on faces of Al, Cu, Ir, Rh and W, by 22% on average (9 too high), and gave no value for 1 more. Our limit for passing is 20%. Vacancies, formation energies and compounds' faces are unchecked.", "our_tests": "In r²SCAN, on pure metals, larger slabs moved 47 defects' easiest barriers on average by 5% of their mean size (0.29 eV at most, and 8 by over 10%), their formation energies by 10% (0.22 eV, and 22), and 39 activation energies by 4% (0.28 eV, and 7). Denser k-points moved barriers and activation energies by under 1% on average, and δD's prefactor by up to twofold. Compounds' faces weren't tested so. A search can miss a lower form or route. ", "about": "As this defect travels it carries 1 Ni atom with it. A migration barrier is the highest saddle of the lowest route found on which the defect advances without end, over the lowest form that has the same atoms, which needn't lie on that route. How much it carries depends on its number too, so the activation energy adds its formation energy, with atoms taken from or given to the bulk. That is an effective energy at 300 °C, with the chemical potentials that the bulk's single defects set at the exact composition. δD is its number per area in equilibrium, with its vibrations' entropy, times its diffusion coefficient and an atom's volume, on a terrace with no steps or thermal expansion. Neither δD nor the activation energy is given where it forms for under 0.15 eV in this slab, since a face with so cheap a defect wouldn't stay as it was cut. Rates are from classical harmonic transition-state theory, with the forms in equilibrium with each other, and are poor for barriers under about 0.15 eV. All methods use r²SCAN's vibrations of all the free atoms, in which any mode under 1.0 THz counts as that, but for a saddle's unstable one. Diffusion is that of a walk on the listed hops. A hop with no prefactor of its own takes that of r²SCAN's limiting one, and a form with no vibrations of its own takes the entropy of r²SCAN's lowest. The walk's count of parallel paths can be threefold off. The temperatures stand for a working chip, an accelerated test and the hottest step in making its wiring, at zero pressure. The current's force isn't calculated here. Lengths are in Å, volumes in Å³, charges in e and moments in μB. Bader charges are rough, and are left out where the program found their basins unstable. In r²SCAN the Ni adatom on (010) rests at 0 K as Si vacancy, Si on Ni's site and 2 × Ni adatom, which is 0.13 eV lower, and its barrier counts from there.", "search": {"about": "The potential tried the extra atom's hops, alone and in exchange with a neighbour. The defect could have at most two further misplaced atoms or empty sites, within about 5 Å, and no deeper than 1.6 Å. It sought no saddle over 7 eV. r²SCAN screened the likely hops by single points, and refined the lowest routes by climbing-image elastic bands.", "on the potential": {"forms": 3, "elastic bands": 23}, "in r²SCAN": {"single points": 5, "relaxations": 4, "elastic bands": 7}}, "supercell": [[10.2218, 5.5701, 0.0], [0.0, 11.1402, 0.0], [0.0, 0.0, 23.0]], "top layers of the clean face, in r²SCAN": {"Si": {"mean Bader charge": 0.37}, "Ni": {"mean Bader charge": -0.46}}, "forms, with energies over each method's lowest": [{"form": 1, "energy, eV": {"r²SCAN": 0.0, "PBEsol": 0.05, "RPBE": 0.0}, "in r²SCAN": {"parts": [{"part": "Si vacancy", "site's depth under the top": 0.0, "neighbours": {"Si": "1 at 2.05, 1 at 2.28", "Ni": "1 at 2.38, 1 at 2.41, 1 at 2.47, 1 at 2.90"}, "neighbours in the perfect cell": {"Ni": "1 at 2.24, 1 at 2.27, 1 at 2.30, 1 at 2.39", "Si": "1 at 2.57"}, "neighbours' mean Bader charges": {"Si": 0.44, "Ni": -0.46}}, {"part": "Si on Ni's site", "site's depth under the top": 0.1, "neighbours": {"Ni": "1 at 2.19, 1 at 2.24, 1 at 2.32, 1 at 2.49", "Si": "1 at 2.60"}, "Bader charge": 0.37}, {"part": "Ni adatom", "height over the top": 0.37, "straight beneath": "no atom", "neighbours": {"Si": "1 at 2.19, 2 at 2.21, 1 at 2.28", "Ni": "2 at 2.54, 1 at 2.59"}, "Bader charge": -0.55}, {"part": "Ni adatom", "height over the top": 0.43, "straight beneath": "no atom", "neighbours": {"Si": "1 at 2.16, 2 at 2.25, 1 at 2.37", "Ni": "1 at 2.48, 1 at 2.50, 1 at 2.69"}, "Bader charge": -0.46}], "dumbbell": "Ni and Si share Si's site, 2.16 Å apart.", "the parts' distances from each other, from an antisite's lattice site": [2.24, 2.9, 3.96, 1.94, 2.37, 4.08], "other atoms far off any site, with that distance": [["Si", 1.42], ["Si", 0.76], ["Ni", 0.76]], "structure": {"elements, in order": "Si24Ni24Si24Ni25", "positions": [[0.9138, 5.1061, 6.5], [3.4692, 3.2491, 6.5], [1.6417, 2.321, 8.172], [4.1971, 11.6043, 8.172], [0.9138, 5.1061, 9.8441], [3.4692, 3.2491, 9.8441], [0.9138, 10.6762, 6.5], [3.4692, 8.8192, 6.5], [1.6417, 7.8911, 8.172], [4.1971, 6.0341, 8.172], [0.9138, 10.6762, 9.8441], [3.4692, 8.8192, 9.8441], [6.0247, 10.6762, 6.5], [8.5801, 8.8192, 6.5], [6.7526, 7.8911, 8.172], [9.308, 6.0341, 8.172], [6.0247, 10.6762, 9.8441], [8.5801, 8.8192, 9.8441], [6.0247, 5.1061, 6.5], [8.5801, 14.3893, 6.5], [6.7526, 13.4613, 8.172], [9.308, 11.6043, 8.172], [6.0247, 5.1061, 9.8441], [8.5801, 14.3893, 9.8441], [0.0392, 1.7328, 6.5], [2.5947, 12.1925, 6.5], [2.5162, 4.5178, 8.172], [10.1826, 9.4074, 8.172], [0.0392, 1.7328, 9.8441], [2.5947, 12.1925, 9.8441], [0.0392, 7.3029, 6.5], [2.5947, 6.6224, 6.5], [2.5162, 10.0879, 8.172], [10.1826, 14.9776, 8.172], [0.0392, 7.3029, 9.8441], [2.5947, 6.6224, 9.8441], [5.1501, 7.3029, 6.5], [7.7056, 6.6224, 6.5], [7.6271, 10.0879, 8.172], [5.0717, 9.4074, 8.172], [5.1501, 7.3029, 9.8441], [7.7056, 6.6224, 9.8441], [5.1501, 12.873, 6.5], [7.7056, 12.1925, 6.5], [7.6271, 4.5178, 8.172], [5.0717, 3.8373, 8.172], [5.1501, 12.873, 9.8441], [7.7056, 12.1925, 9.8441], [1.6047, 2.353, 11.4542], [4.2189, 11.5758, 11.5034], [0.916, 5.036, 13.2212], [3.414, 3.1684, 13.0869], [4.1811, 11.7567, 14.7753], [1.675, 7.8619, 11.5466], [4.2077, 6.0381, 11.539], [0.8494, 10.6989, 13.1207], [3.2543, 8.7503, 13.3582], [0.3331, 9.4461, 15.3446], [4.1198, 5.7702, 14.7166], [6.677, 7.8954, 11.5263], [9.2985, 6.0231, 11.4904], [6.062, 10.7866, 13.1944], [8.566, 8.7917, 13.114], [6.557, 8.0257, 14.8188], [8.6835, 7.1745, 15.1396], [6.8083, 13.4799, 11.5283], [9.2981, 11.5963, 11.5124], [6.1481, 5.0081, 13.383], [8.7418, 14.3918, 13.0903], [6.8613, 13.8824, 14.8158], [9.4519, 11.3473, 14.8638], [1.8816, 2.1611, 14.9352], [2.512, 4.5096, 11.4662], [10.1586, 9.4203, 11.4894], [0.0452, 1.7202, 13.0553], [2.5844, 12.1867, 12.9888], [2.4273, 4.3305, 14.6995], [10.1422, 9.1289, 14.7525], [2.5085, 10.0555, 11.516], [10.2103, 14.9547, 11.4727], [0.1017, 7.1928, 13.1136], [2.6137, 6.5438, 13.1539], [2.3858, 10.3345, 14.7259], [9.0009, 13.4874, 15.1636], [7.6036, 10.1051, 11.5008], [5.0296, 9.4177, 11.5895], [5.0575, 7.2615, 13.2945], [7.6578, 6.6303, 13.0937], [7.5998, 10.0587, 14.665], [4.933, 9.562, 14.6178], [7.6143, 4.5322, 11.5031], [5.0934, 3.8623, 11.5397], [5.2082, 12.9168, 13.101], [7.7688, 12.2589, 13.2433], [8.3156, 4.7432, 14.6764], [4.8943, 3.6636, 14.7212], [0.3412, 0.5464, 15.2173]]}}}, {"form": 2, "energy, eV": {"PBEsol": 0.01, "RPBE": 0.12}, "in r²SCAN": {"parts": [{"part": "Ni adatom", "height over the top": 0.44, "straight beneath": "no atom", "neighbours": {"Si": "2 at 2.15, 1 at 2.32", "Ni": "1 at 2.35, 1 at 2.55, 1 at 2.58, 1 at 2.61"}}], "its vibrations' entropy over form 1's, in k": -2.3, "its share of these defects at 300 °C": 0.01}}, {"form": 3, "energy, eV": {"r²SCAN": 0.16, "PBEsol": 0.0}, "in r²SCAN": {"parts": [{"part": "Ni adatom", "height over the top": 0.39, "straight beneath": "no atom", "neighbours": {"Si": "1 at 2.18, 1 at 2.25, 1 at 2.26, 1 at 2.51", "Ni": "1 at 2.39, 1 at 2.53, 1 at 2.63, 1 at 2.69"}}], "other atoms far off any site, with that distance": [["Ni", 0.65], ["Si", 0.64]], "its vibrations' entropy over form 1's, in k": -0.5, "its share of these defects at 300 °C": 0.02}}, {"form": 4, "energy, eV": {"r²SCAN": 0.94, "PBEsol": 0.88, "RPBE": 0.75}, "in r²SCAN": {"parts": [{"part": "Ni adatom", "height over the top": 1.3, "straight beneath": "Ni, 3.0 down", "neighbours": {"Si": "1 at 2.17, 1 at 2.18", "Ni": "1 at 2.35"}}]}}], "hops, with energies likewise": [{"hop": 1, "from form": 3, "to form": 2, "moves": ["Si goes 0.54 Å", "Ni goes 0.49 Å", "Si goes 0.39 Å"], "saddle, eV": {"r²SCAN": 0.16, "PBEsol": 0.0}}, {"hop": 2, "from form": 3, "to form": 1, "moves": ["Ni goes 1.76 Å, from Ni's site to off the sites", "Si goes 1.63 Å, from Si's site to Ni's site"], "saddle, eV": {"r²SCAN": 0.42, "PBEsol": 0.31, "RPBE": 0.34}}, {"hop": 3, "from form": 2, "to form": 1, "moves": ["Si goes 2.13 Å, from Si's site to Ni's site", "Ni goes 1.98 Å, from Ni's site to off the sites", "Si goes 1.28 Å, from Si's site to off the sites"], "saddle, eV": {"r²SCAN": 0.87, "PBEsol": 0.75, "RPBE": 0.73}, "r²SCAN Vineyard prefactor from form 1, THz": 1.9}, {"hop": 4, "from form": 3, "to form": 4, "moves": ["Ni goes 1.49 Å"], "saddle, eV": {"r²SCAN": 0.97, "PBEsol": 0.88, "RPBE": 0.79}, "r²SCAN Vineyard prefactor from form 1, THz": 0.33}, {"hop": 5, "from form": 2, "to form": 4, "moves": ["Ni goes 2.0 Å"], "saddle, eV": {"r²SCAN": 1.2, "PBEsol": 1.11, "RPBE": 0.93}, "r²SCAN Vineyard prefactor from form 1, THz": 0.5}], "directions": {"along [100]": {"the hops in one period of r²SCAN's route, each in some orientation and sense": [3, 2, 1, 3, 2, 1], "limiting hop": {"r²SCAN": 3, "PBEsol": 3, "RPBE": 3}, "migration barrier, eV": {"r²SCAN": 0.87, "PBEsol": 0.75, "RPBE": 0.73, "spread": "0.14 eV, or 17% of their mean size"}, "each method's limiting saddle over the plain Ni adatom on (010), eV": {"r²SCAN": 0.74, "PBEsol": 0.75, "RPBE": 0.62}, "activation energy, with its formation, eV": {"PBEsol": 1.01}, "log10 of δD, in cm³/s": {"100 °C": {"PBEsol": -23.8, "spread": 0.0}, "300 °C": {"PBEsol": -19.1, "spread": 0.0}, "400 °C": {"PBEsol": -17.8, "spread": 0.0}}, "limiting saddle, in r²SCAN": {"moving atoms": [{"element": "Si", "off the straight line": 0.1, "neighbours": {"Ni": "1 at 2.21, 1 at 2.25, 1 at 2.29, 1 at 2.44", "Si": "1 at 2.57"}, "Bader charge": 0.49}, {"element": "Ni", "off the straight line": 0.19, "neighbours": {"Si": "1 at 2.21, 1 at 2.27, 1 at 2.39, 1 at 2.86", "Ni": "1 at 2.49, 1 at 2.61"}, "Bader charge": -0.25}, {"element": "Si", "off the straight line": 0.18, "neighbours": {"Ni": "1 at 2.19, 1 at 2.25, 1 at 2.32, 1 at 2.51", "Si": "1 at 2.54"}, "Bader charge": 0.38}], "structure": {"elements, in order": "Si24Ni24Si24Ni25", "positions": [[0.9138, 5.1061, 6.5], [3.4692, 3.2491, 6.5], [1.6417, 2.321, 8.172], [4.1971, 11.6043, 8.172], [0.9138, 5.1061, 9.8441], [3.4692, 3.2491, 9.8441], [0.9138, 10.6762, 6.5], [3.4692, 8.8192, 6.5], [1.6417, 7.8911, 8.172], [4.1971, 6.0341, 8.172], [0.9138, 10.6762, 9.8441], [3.4692, 8.8192, 9.8441], [6.0247, 10.6762, 6.5], [8.5801, 8.8192, 6.5], [6.7526, 7.8911, 8.172], [9.308, 6.0341, 8.172], [6.0247, 10.6762, 9.8441], [8.5801, 8.8192, 9.8441], [6.0247, 5.1061, 6.5], [8.5801, 14.3893, 6.5], [6.7526, 13.4613, 8.172], [9.308, 11.6043, 8.172], [6.0247, 5.1061, 9.8441], [8.5801, 14.3893, 9.8441], [0.0392, 1.7328, 6.5], [2.5947, 12.1925, 6.5], [2.5162, 4.5178, 8.172], [10.1826, 9.4074, 8.172], [0.0392, 1.7328, 9.8441], [2.5947, 12.1925, 9.8441], [0.0392, 7.3029, 6.5], [2.5947, 6.6224, 6.5], [2.5162, 10.0879, 8.172], [10.1826, 14.9776, 8.172], [0.0392, 7.3029, 9.8441], [2.5947, 6.6224, 9.8441], [5.1501, 7.3029, 6.5], [7.7056, 6.6224, 6.5], [7.6271, 10.0879, 8.172], [5.0717, 9.4074, 8.172], [5.1501, 7.3029, 9.8441], [7.7056, 6.6224, 9.8441], [5.1501, 12.873, 6.5], [7.7056, 12.1925, 6.5], [7.6271, 4.5178, 8.172], [5.0717, 3.8373, 8.172], [5.1501, 12.873, 9.8441], [7.7056, 12.1925, 9.8441], [1.6354, 2.2922, 11.5621], [4.1699, 11.6281, 11.551], [0.8891, 5.1703, 13.1714], [3.4728, 3.2108, 13.2315], [4.2779, 11.4615, 14.8062], [1.6798, 7.9093, 11.5078], [4.198, 6.0401, 11.5387], [0.8797, 10.588, 13.2703], [3.5205, 8.7943, 13.2033], [1.6192, 8.0036, 14.7456], [4.2653, 5.8581, 14.7653], [6.7279, 7.9092, 11.489], [9.3423, 6.0326, 11.5325], [6.0459, 10.6887, 13.1399], [8.5715, 8.8374, 13.1776], [6.9215, 7.985, 14.8897], [8.8394, 6.3348, 15.0686], [6.728, 13.4985, 11.4839], [9.3174, 11.5555, 11.4672], [6.0518, 5.0974, 13.1634], [8.6107, 14.3981, 13.1086], [6.9903, 13.4586, 14.8605], [9.2147, 11.8747, 14.8857], [1.539, 2.5402, 14.8284], [2.5145, 4.4992, 11.5317], [10.186, 9.3922, 11.5072], [-0.012, 1.7454, 13.2068], [2.5613, 12.1989, 13.262], [2.4602, 4.5613, 14.6792], [10.065, 9.6189, 14.724], [2.5134, 10.0888, 11.5293], [10.1923, 14.9965, 11.5148], [0.0494, 7.2949, 13.0184], [2.6086, 6.6395, 13.1995], [2.5379, 10.0561, 14.7402], [9.7454, 14.1974, 15.0602], [7.6121, 10.0825, 11.4771], [5.0548, 9.4088, 11.4941], [5.1901, 7.2655, 13.2305], [7.6958, 6.6382, 13.0756], [7.6203, 10.1917, 14.6677], [5.1363, 9.3864, 14.6908], [7.6224, 4.5423, 11.4707], [5.0462, 3.8353, 11.5092], [5.1649, 12.8405, 13.2181], [7.7077, 12.2154, 13.0315], [7.606, 4.4942, 14.6705], [5.1314, 3.7576, 14.6856], [0.7843, 0.5081, 15.2409]]}}}, "across [100]": {"the hops in one period of r²SCAN's route, each in some orientation and sense": [5, 4, 2, 3], "limiting hop": {"r²SCAN": 5, "PBEsol": 5, "RPBE": 5}, "migration barrier, eV": {"r²SCAN": 1.2, "PBEsol": 1.11, "RPBE": 0.93, "spread": "0.27 eV, or 25% of their mean size"}, "each method's limiting saddle over the plain Ni adatom on (010), eV": {"r²SCAN": 1.07, "PBEsol": 1.1, "RPBE": 0.81}, "activation energy, with its formation, eV": {"PBEsol": 1.37}, "log10 of δD, in cm³/s": {"100 °C": {"PBEsol": -28.5, "spread": 0.0}, "300 °C": {"PBEsol": -22.1, "spread": 0.0}, "400 °C": {"PBEsol": -20.3, "spread": 0.0}}, "limiting saddle, in r²SCAN": {"moving atoms": [{"element": "Ni", "off the straight line": 0.4, "neighbours": {"Si": "1 at 2.13, 1 at 2.14", "Ni": "1 at 2.88"}, "Bader charge": -0.5}], "structure": {"elements, in order": "Si24Ni24Si24Ni25", "positions": [[0.9138, 5.1061, 6.5], [3.4692, 3.2491, 6.5], [1.6417, 2.321, 8.172], [4.1971, 11.6043, 8.172], [0.9138, 5.1061, 9.8441], [3.4692, 3.2491, 9.8441], [0.9138, 10.6762, 6.5], [3.4692, 8.8192, 6.5], [1.6417, 7.8911, 8.172], [4.1971, 6.0341, 8.172], [0.9138, 10.6762, 9.8441], [3.4692, 8.8192, 9.8441], [6.0247, 10.6762, 6.5], [8.5801, 8.8192, 6.5], [6.7526, 7.8911, 8.172], [9.308, 6.0341, 8.172], [6.0247, 10.6762, 9.8441], [8.5801, 8.8192, 9.8441], [6.0247, 5.1061, 6.5], [8.5801, 14.3893, 6.5], [6.7526, 13.4613, 8.172], [9.308, 11.6043, 8.172], [6.0247, 5.1061, 9.8441], [8.5801, 14.3893, 9.8441], [0.0392, 1.7328, 6.5], [2.5947, 12.1925, 6.5], [2.5162, 4.5178, 8.172], [10.1826, 9.4074, 8.172], [0.0392, 1.7328, 9.8441], [2.5947, 12.1925, 9.8441], [0.0392, 7.3029, 6.5], [2.5947, 6.6224, 6.5], [2.5162, 10.0879, 8.172], [10.1826, 14.9776, 8.172], [0.0392, 7.3029, 9.8441], [2.5947, 6.6224, 9.8441], [5.1501, 7.3029, 6.5], [7.7056, 6.6224, 6.5], [7.6271, 10.0879, 8.172], [5.0717, 9.4074, 8.172], [5.1501, 7.3029, 9.8441], [7.7056, 6.6224, 9.8441], [5.1501, 12.873, 6.5], [7.7056, 12.1925, 6.5], [7.6271, 4.5178, 8.172], [5.0717, 3.8373, 8.172], [5.1501, 12.873, 9.8441], [7.7056, 12.1925, 9.8441], [1.6366, 2.3385, 11.5004], [4.2026, 11.5844, 11.5032], [0.9085, 5.0894, 13.2104], [3.4944, 3.2291, 13.1564], [4.2084, 11.5258, 14.7788], [1.6349, 7.8892, 11.5275], [4.1823, 6.0372, 11.5203], [0.9018, 10.6979, 13.1786], [3.4606, 8.8298, 13.202], [1.6344, 8.0211, 14.7863], [4.2274, 5.9581, 14.7868], [6.753, 7.9016, 11.5163], [9.3018, 6.0223, 11.5086], [6.0378, 10.675, 13.1888], [8.6005, 8.8163, 13.1934], [6.7576, 7.9553, 14.8001], [9.2432, 5.9962, 14.8036], [6.7573, 13.4578, 11.5202], [9.3076, 11.6039, 11.5224], [6.0193, 5.1256, 13.1609], [8.5904, 14.3729, 13.1964], [6.7516, 13.5337, 14.788], [9.3241, 11.4651, 14.7924], [1.7444, 2.4037, 14.7847], [2.5033, 4.5222, 11.5117], [10.1728, 9.4157, 11.4946], [0.0438, 1.7218, 13.1197], [2.5985, 12.202, 13.1228], [2.5167, 4.5125, 14.6713], [10.1641, 9.3489, 14.7671], [2.5051, 10.0834, 11.4975], [10.1721, 14.9709, 11.5018], [0.0285, 7.2771, 13.2031], [2.5753, 6.6461, 13.203], [2.4543, 10.1361, 14.7269], [10.1295, 15.0201, 14.7265], [7.623, 10.0897, 11.5012], [5.0617, 9.404, 11.502], [5.1361, 7.3011, 13.1668], [7.6973, 6.6436, 13.1726], [7.5853, 10.0644, 14.725], [5.037, 9.4104, 14.7083], [7.6217, 4.5124, 11.5077], [5.0697, 3.8346, 11.4841], [5.1512, 12.8495, 13.1561], [7.7063, 12.1949, 13.191], [7.5661, 4.5091, 14.687], [5.0427, 3.8402, 14.6881], [0.4981, 1.2831, 16.0984]]}}}}, "for reference, copper's adatom on (111), calculated alike": {"migration barrier, eV": {"r²SCAN": 0.05, "PBEsol": 0.05, "RPBE": 0.05}, "activation energy, with its formation, eV": {"r²SCAN": 0.94, "PBEsol": 0.99, "RPBE": 0.75}}, "doubts": ["Some of these results are doubtful; see the notes after them."], "notes_on_the_results": {"doubts": ["In r²SCAN the Ni adatom on (010) forms for under 0.15 eV, so in equilibrium this face wouldn't stay as it was cut.", "In r²SCAN the Si adatom on (010) forms for under 0.15 eV, so in equilibrium this face wouldn't stay as it was cut."]}, "run_times": ["r²SCAN relaxation of the crystal, and its stresses in each functional, in the DFT code (8 atoms): 118 s on 16 vCPUs (AMD EPYC).", "r²SCAN relaxation of the clean face in the DFT code (24 atoms): 18 s on 16 vCPUs (AMD EPYC).", "r²SCAN relaxation (96 atoms): 87 s on 16 vCPUs (Intel Xeon 6975P-C).", "r²SCAN single point, with a search for lower electronic states, in the DFT code (96 atoms): 28 s on one H100.", "PBEsol single point, with a search for lower electronic states, in the DFT code, 10 runs (96 to 97 atoms): 139 to 478 s each on 16 vCPUs (AMD EPYC, AMD EPYC 9755, Intel Xeon).", "RPBE single point, with a search for lower electronic states, in the DFT code, 10 runs (96 to 97 atoms): 142 to 395 s each on 16 vCPUs (AMD EPYC, AMD EPYC 9755, Intel Xeon, Intel Xeon 6975P-C).", "r²SCAN vibrations in the DFT code (96 atoms): 2,272 s on 16 vCPUs (AMD EPYC).", "search for forms and paths on a learned potential (97 atoms): 340 s on 16 vCPUs (Intel Xeon).", "r²SCAN single points on proposed structures in the DFT code (97 atoms): 21 s on one H100.", "r²SCAN relaxation, 4 runs (97 atoms): 12 to 19 s each on one H100.", "r²SCAN climbing-image elastic band in the DFT code, 7 runs (97 atoms): 32 to 60 s each on one H100.", "r²SCAN single point, with a search for lower electronic states, in the DFT code, 9 runs (97 atoms): 413 to 1,298 s each on 16 vCPUs (AMD EPYC, AMD EPYC 9755, Intel Xeon, Intel Xeon 6975P-C, Intel Xeon Platinum 8488C).", "r²SCAN vibrations, for some of the atoms, in the DFT code, 12 runs (97 atoms): 163 to 201 s each on one H100."]}